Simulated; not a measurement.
{"formula": "MgMoO4·H2O", "space_group": "P-1", "property": "Bader charges", "method": {"name": "r²SCAN, with Bader's analysis of the density", "program": "our DFT code", "known_error": "In our tests on over 100 crystals, our DFT code's and VASP's mean charges of an element differed by 0.01 e in the median, and by about 0.3 e at most, in perchlorates, where our DFT code's match a calculation with all the electrons."}, "notes": ["Sites are numbered by element in the order of the structure's list, and are given only where an element's atoms differ by 0.05 e or more.", "A Bader charge is not an oxidation state: in a salt it's usually smaller, and in an alloy it also counts how the atoms share the space.", "Our own script averages the atoms' charges, and gives any maximum of the density on a bond between two like atoms of a non-metal or metalloid to those atoms.", "The remaining notes are on the crystal's structure and ground state.", "In a wide-gap oxide of Ti, V, Nb, Ta, Mo or W, the gap in r²SCAN is typically 0 to 15% below the measured edge of absorption, by our tests."], "values": {"mean_charges_e": {"Mg": 1.78, "Mo": 2.75, "O": -1.16, "H": 0.63}, "charges_of_unlike_sites_e": {"O1": -1.21, "O2": -1.05, "O3": -1.11, "O4": -1.28, "O5": -1.14}, "mean_basin_volumes_Å3": {"Mg": 4.7, "Mo": 10.9, "O": 16.9, "H": 1.9}}, "structure": {"cell": {"a": 5.656, "b": 5.832, "c": 6.889, "alpha": 100.8, "beta": 95.12, "gamma": 106.34}, "sites": [["Mg", "2i", 0.1405, 0.2092, 0.1937], ["Mo", "2i", 0.2449, 0.3787, 0.7489], ["O", "2i", 0.1202, 0.1386, 0.8758], ["O", "2i", 0.1428, 0.2687, 0.4944], ["O", "2i", 0.1425, 0.6342, 0.8303], ["O", "2i", 0.4085, 0.0295, 0.2173], ["O", "2i", 0.4243, 0.5292, 0.2066], ["H", "2i", 0.3691, 0.8525, 0.1895], ["H", "2i", 0.424, 0.9057, 0.8126]], "relaxed_in": "r²SCAN", "starting_structure": "a measured one from the Crystallography Open Database"}, "ground_state": {"method": "r²SCAN", "program": "our DFT code", "energy_above_hull_meV_per_atom": 0, "magnetic_order": "none"}, "notes_on_the_results": {"notes": ["The basins leave out 2% of the cell, where the density is under 0.001 electrons per bohr³."]}, "run_times": {"this_property": ["Our DFT code, r²SCAN single point with Bader charges (18 atoms, 210 k-points): 11 s on 16 vCPUs (AMD EPYC)."]}}